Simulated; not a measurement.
{"formula": "La6Sn2SbTe3", "space_group": "C2/m", "property": "Mössbauer parameters", "of": {"nucleus": "119Sn"}, "method": {"name": "r²SCAN+rVV10", "program": "dft", "known_error": "In our tests its isomer shifts missed 27 measured ones by 0.12 mm/s on average, and its splittings were typically a quarter off, and too large for tin(II)."}, "notes": ["The parameters are for atoms at rest. Velocities are for the γ ray of 23.87 keV. The splitting has the sign of eQVzz, for the excited level's tabulated quadrupole moment Q of −132 mb (Stone, IAEA, INDC(NDS)-0833, 2021).", "The isomer shift is against CaSnO₃ or SnO₂, from the density at the nucleus by a straight line that is fitted to the measured shifts of 27 sites. How well it ranks similar crystals hasn't been tested.", "Spin–orbit coupling is left out, which can move the gradients at and beside Sn, Sb and Te. In our tests it moved some heavy elements' by next to nothing, and Bi's in Bi₂Se₃ by over half."], "structure": {"cell": {"a": 20.114, "b": 4.617, "c": 9.237, "beta": 103.17}, "sites": [["La", "4i", 0.1652, 0, 0.0908], ["La", "4i", 0.1692, 0, 0.577], ["La", "4i", 0.4966, 0, 0.754], ["Sn", "4i", 0.3338, 0, 0.6679], ["Sb", "2a", 0, 0, 0], ["Te", "2c", 0, 0, 0.5], ["Te", "4i", 0.3344, 0, 0.1665]], "relaxed_in": "r²SCAN+rVV10", "starting_structure": "a calculated one from the Alexandria database"}, "values": {"sites": {"Sn": {"isomer_shift_mm_per_s": 1.97, "quadrupole_splitting_mm_per_s": -0.12, "Vzz_1e21_V_per_m2": 1.45, "asymmetry": 0.03, "Vzz_axis": "at 61° to its shortest bond (to La)"}}}, "ground_state": {"method": "r²SCAN+rVV10", "program": "dft", "energy_above_hull_meV_per_atom": 5, "magnetic_order": "none"}, "notes_on_the_results": {"notes": ["At Sn, a coarser mesh of k-points changes the quadrupole splitting by 0.02 mm/s.", "By Löwdin's projections, Sn's valence shell holds 1.40 s and 3.25 p electrons, of which the p orbital along the axis of Vzz holds 1.10 electrons, and the two across it 1.08 each on average. These counts move charge from anions to cations, so they compare only between sites with like neighbours, and to about 0.03 electron. In our tests an imbalance of under 0.2 electron followed the gradient poorly. In a few test crystals an s electron was worth about +3.6 mm/s of shift, and a p electron −0.4."]}, "run_times": {"this_property": ["r²SCAN+rVV10 single point with electric field gradients, 2 runs (12 atoms): 22 s (240 k-points) and 35 s (540 k-points) on 16 vCPUs (AMD EPYC).", "r²SCAN+rVV10 single point (12 atoms, 240 k-points): 31 s on 16 vCPUs (AMD EPYC).", "Together these used 23 vCPU-minutes."]}}